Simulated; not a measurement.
{"film": "amorphous Ga–Zn oxide (Ga:Zn = 5:1)", "defect": "one H in an oxygen vacancy", "method": "Plane-wave PAW DFT in VASP 6.6.1, with the potentials In_d, Ga_d_GW, Zn, O and H, at 450 eV, in a periodic amorphous cell of about 72 metal atoms, made self-consistent at the one k-point (¼, ¼, ¼). Each run begins with a rough one in PBEsol, which in a charged cell gives a BRMIX warning, as it starts from neutral atoms. Every run is a single point at a structure that r²SCAN relaxed in our DFT code, in a cell that a learned potential had quenched. A defect's structure is a minimum from a search about one site. It needn't be the lowest there, nor its charge the stable one. The cell has one defect for about 100 O, and a uniform background cancels any charge. Its O are matched to the perfect film's by the least movement, which also names any vacant site, and a distance from the defect is from the nearest of that site and its H. r²SCAN and LAK are meta-GGAs, and HSE06 is a screened hybrid. A hyperfine coupling, as ESR or ENDOR sees it, is between the cell's one unpaired electron and a nucleus, with the atoms at rest, scalar relativity and no spin–orbit coupling. It has an isotropic (Fermi contact) part and a dipolar one, and its principal values include both. The core's polarisation is included for O, and left out for the metals. The nuclear g-factors are 5.586 for ¹H, −0.758 for ¹⁷O, 1.231 for ¹¹⁵In, 1.344 for ⁶⁹Ga and 0.350 for ⁶⁷Zn, from PySCF's table. An atom's spin is that within its own sphere, so the atoms' spins add up to less than one, and H's small sphere holds only about 37% of a neutral H atom's. The spread is the share of the atoms over which the spin lies, by the participation ratio of their spins' sizes. The pattern's standard deviation is that in field of all the ESR lines together, resolved splittings included, from the couplings of all the cell's In, Ga and H, taken as those isotopes, over all directions, at a g of 2 and in a much greater field. It isn't one line's width, and where one nucleus gives most of it, ESR may see separate lines. In, Ga and Zn count as bonded to O within 2.65, 2.35 and 2.5 Å, and to H within 2.45, 2.2 and 2.25, and H to O within 1.3.", "film's_making": "The film is modelled by 8 cubic, periodic and stoichiometric cells of 174 atoms, with no surface and no hydrogen of their own. A learned potential cooled each from a melt, at 10 K/ps from 1,900 to 700 K, at no pressure. r²SCAN relaxed the cells to zero pressure, though a cube keeps a shear stress of about 1 GPa, and aged them: it put a vacancy (neutral, and +2) or a proton at each O, or a hydride beside each metal atom, relaxed, undid that and relaxed again, and kept any form that was over 0.04 eV lower with no O–O or metal–metal bond. A wider search can still find lower ones. A sputtered or ALD film isn't made so, and its structure may differ.", "known_errors": "Such a form is almost never the stable one, and many sites have none. Of about 2,100, 99% lay over the mean of the two neighbouring charges in HSE06, and a neutral H atom by 1.7 to 3.2 eV. In eight small radicals in r²SCAN, each element's largest principal values were on average within 3% of those of PySCF with all electrons. In another, whose spin lies in a p orbital of O, r²SCAN's isotropic part there was 50% too large, and HSE06's 4%. At a Zn with spin in its d shell, the core's term that is left out can exceed the isotropic coupling. In six defects' cells in r²SCAN, four k-points moved the largest isotropic coupling by at most 3%, though in three the gap closed, so a larger cell, which wasn't tried, might not hold the electron so. LAK's and HSE06's values are at r²SCAN's structure, and would differ at their own. No second code has repeated a film.", "lab_check": "Against the largest principal values at ten nuclei, of interstitial Zn in ZnSe, H in CaF₂, muonium in MgO and the radicals ZnH, GaO and InO, HSE06's median miss was 5%, with eight within 30%, which passes our bars of 15% and three quarters. r²SCAN's was 5%, and LAK's 6%. But the only Ga and In among them, in GaO and InO, were 46 and 68% too small in HSE06, 30 and 44% in r²SCAN, and 10 and 12% in LAK. We found no measured coupling of a vacancy, or in a film.", "series": "Hyperfine couplings: single H atoms in oxygen vacancies in amorphous Ga–Zn oxide (Ga:Zn = 5:1)", "cell": {"name": "cell 8, site 133", "atoms_with_no_defect": "Ga60 Zn12 O102", "side_Å": 12.8, "film's_density_g/cm³": 5.2}, "charge": "0", "hydrogen_is": "H on metal", "metals_about_the_vacant_site_in_the_perfect_film": "Ga3", "atoms_within_4_Å_of_the_defect_or_described_below,_by_their_numbers_in_this_cell,_xyz_in_Å": "the vacant site: -0.26 0.53 0.02; H 173: 0.00 0.00 0.00; Ga 51: 1.54 -0.40 0.28; Ga 25: -1.70 -0.55 0.96; Ga 37: -0.38 2.48 -0.67; O 139: -1.34 0.90 2.04; O 106: -1.37 -2.24 0.13; O 78: 1.46 -2.25 0.03; O 170: 1.81 2.39 0.87; Ga 20: -0.03 -2.71 -1.10; O 93: 2.15 -0.07 1.99; O 141: -2.19 2.33 -1.27; O 167: 2.84 0.38 -0.76; O 116: -3.32 -0.37 0.02; O 153: -0.60 3.64 0.81; Ga 23: -1.06 2.70 2.30; O 122: 0.15 -1.85 -2.78; O 171: -1.57 -1.56 2.58; O 75: 0.83 3.24 -1.93; Ga 43: 1.91 1.66 2.56; Zn 70: -3.46 1.00 -1.57; O 154: 1.67 0.82 -3.34; Ga 13: -1.34 -3.23 1.79; O 94: 0.48 2.61 3.33; Ga 48: 3.30 2.30 -0.19; Ga 2: -1.27 -0.21 3.81; Ga 6: -2.94 3.95 -1.72; Ga 47: 2.56 4.13 -2.33", "about_this_form": ["In r²SCAN this form's highest filled level lies over the conduction edge or within 0.3 eV of it, so in a larger cell the band may take its electrons."], "electrons": "one more than O²⁻, OH⁻, H⁻ and H₂ need", "spin's_spread": {"r²SCAN": 0.023, "LAK": 0.023, "HSE06": 0.02}, "atom_with_the_most_spin_in_its_sphere": {"r²SCAN": "Ga 37", "LAK": "Ga 37", "HSE06": "Ga 37"}, "nuclei,_which_are_any_H_and_the_atoms_with_the_most_spin_or_contact_density": [{"nucleus": "¹H of atom 173", "neighbours_(and_how_many_O_each_metal_has)": "Ga at 1.61 Å (3 O), Ga at 2.03 Å (4 O); nearest O at 2.61 and 2.63 Å", "spin_in_s,_p_and_d": {"r²SCAN": "0.006 0.002 0.000", "LAK": "0.006 0.003 0.000", "HSE06": "0.004 0.003 0.000"}, "isotropic_coupling_MHz": {"r²SCAN": 25.8, "LAK": 25.1, "HSE06": 17.5}, "principal_values_MHz": {"r²SCAN": [18.2, 19.0, 40.2], "LAK": [17.2, 17.9, 40.2], "HSE06": [9.2, 10.0, 33.4]}}, {"nucleus": "⁶⁹Ga of atom 37", "neighbours": "O at 1.89, 1.91 and 1.91 Å; nearest metal Zn at 2.97 Å", "from_the_defect_Å": 2.06, "in_the_perfect_film": "O at 1.85, 1.86, 1.87 and 1.92 Å; nearest metal Zn at 2.99 Å", "moved_from_there_Å": 0.17, "spin_in_s,_p_and_d": {"r²SCAN": "0.206 0.100 0.001", "LAK": "0.217 0.102 -0.001", "HSE06": "0.221 0.103 0.005"}, "isotropic_coupling_MHz": {"r²SCAN": 4152, "LAK": 4427, "HSE06": 4414}, "principal_values_MHz": {"r²SCAN": [4091, 4092, 4274], "LAK": [4358, 4359, 4563], "HSE06": [4348, 4350, 4544]}}, {"nucleus": "¹⁷O of atom 141", "neighbours_(and_how_many_O_each_metal_has)": "Ga at 1.84 Å (4 O), Zn at 1.87 Å (4 O), Ga at 1.91 Å (3 O)", "from_the_defect_Å": 2.93, "in_the_perfect_film": "Ga at 1.85 Å (4 O), Ga at 1.87 Å (4 O), Zn at 1.89 Å (4 O)", "moved_from_there_Å": 0.09, "spin_in_s,_p_and_d": {"r²SCAN": "0.016 0.035 0.000", "LAK": "0.016 0.041 0.000", "HSE06": "0.017 0.035 0.000"}, "isotropic_coupling_MHz": {"r²SCAN": -156, "LAK": -154, "HSE06": -161}, "principal_values_MHz": {"r²SCAN": [-148, -149, -170], "LAK": [-147, -147, -168], "HSE06": [-153, -154, -177]}}, {"nucleus": "¹⁷O of atom 75", "neighbours_(and_how_many_O_each_metal_has)": "Ga at 1.88 Å (5 O), Ga at 1.91 Å (3 O), Ga at 1.99 Å (6 O)", "from_the_defect_Å": 3.51, "in_the_perfect_film": "Ga at 1.86 Å (4 O), Ga at 1.88 Å (5 O), Ga at 2.12 Å (6 O)", "moved_from_there_Å": 0.23, "spin_in_s,_p_and_d": {"r²SCAN": "0.011 0.040 0.000", "LAK": "0.011 0.045 0.000", "HSE06": "0.012 0.040 0.000"}, "isotropic_coupling_MHz": {"r²SCAN": -108, "LAK": -104, "HSE06": -113}, "principal_values_MHz": {"r²SCAN": [-99, -100, -125], "LAK": [-95, -96, -121], "HSE06": [-104, -105, -131]}}, {"nucleus": "⁶⁹Ga of atom 51", "neighbours": "O at 1.83, 1.85 and 1.87 Å; H at 1.61 Å; nearest metal Ga at 3.09 Å", "from_the_defect_Å": 1.61, "in_the_perfect_film": "O at 1.83, 1.85, 1.86 and 1.89 Å; nearest metal Ga at 3.03 Å", "moved_from_there_Å": 0.16, "spin_in_s,_p_and_d": {"r²SCAN": "0.012 0.012 0.002", "LAK": "0.013 0.013 0.002", "HSE06": "0.012 0.012 0.003"}, "isotropic_coupling_MHz": {"r²SCAN": 238, "LAK": 246, "HSE06": 243}, "principal_values_MHz": {"r²SCAN": [229, 229, 256], "LAK": [236, 236, 266], "HSE06": [234, 235, 262]}}, {"nucleus": "⁶⁹Ga of atom 47", "neighbours": "O at 1.86, 1.90, 1.99, 2.11, 2.22 and 2.22 Å; nearest metal Ga at 2.89 Å", "from_the_defect_Å": 5.14, "in_the_perfect_film": "O at 1.87, 1.89, 2.07, 2.12, 2.13 and 2.19 Å; nearest metal Ga at 2.87 Å", "moved_from_there_Å": 0.04, "spin_in_s,_p_and_d": {"r²SCAN": "0.010 0.005 0.000", "LAK": "0.009 0.005 0.000", "HSE06": "0.009 0.006 0.001"}, "isotropic_coupling_MHz": {"r²SCAN": 205, "LAK": 177, "HSE06": 180}, "principal_values_MHz": {"r²SCAN": [201, 201, 212], "LAK": [173, 173, 184], "HSE06": [176, 176, 187]}}, {"nucleus": "⁶⁹Ga of atom 6", "neighbours": "O at 1.81, 1.84, 1.86 and 1.86 Å; nearest metal Ga at 2.99 Å", "from_the_defect_Å": 4.68, "in_the_perfect_film": "O at 1.81, 1.85, 1.86 and 1.86 Å; nearest metal Zn at 2.96 Å", "moved_from_there_Å": 0.09, "spin_in_s,_p_and_d": {"r²SCAN": "0.010 0.004 0.001", "LAK": "0.010 0.004 0.001", "HSE06": "0.009 0.004 0.001"}, "isotropic_coupling_MHz": {"r²SCAN": 213, "LAK": 193, "HSE06": 176}, "principal_values_MHz": {"r²SCAN": [209, 209, 219], "LAK": [189, 189, 200], "HSE06": [172, 173, 183]}}], "ESR_pattern's_standard_deviation_mT": {"whole": {"r²SCAN": 166.6, "LAK": 177.4, "HSE06": 176.9}, "without_the_nucleus_that_adds_most": {"r²SCAN": 15.6, "LAK": 14.7, "HSE06": 14.2}}, "run_times": ["r²SCAN single point with spin, and hyperfine couplings, in VASP (174 atoms): 2,550 s on 16 vCPUs (AMD EPYC).", "LAK single point with spin, and hyperfine couplings, in VASP (174 atoms): 2,274 s on 16 vCPUs (AMD EPYC).", "HSE06 single point with spin, and hyperfine couplings, in VASP (174 atoms): 4,004 s on 32 vCPUs (AMD EPYC)."]}